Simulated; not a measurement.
{"formula": "Sc2(SeO3)3", "space_group": "P6_3/m", "property": "point defect", "of": {"defect": "interstitial O"}, "method": {"name": "r²SCAN supercell at one k-point, searched from several starting structures in PBEsol, corrected for its size, and set against HSE06's band edges", "program": "VASP 6.6.1, with our DFT code for the band edges and the permittivity, and pydefect 0.10.1 for the correction"}, "notes": ["Charges from +2 to −2 were calculated, in a supercell of 84 atoms whose images lie 11.2 Å apart. There, at one mean-value k-point, away from Γ, VASP relaxed 15 defect structures with PBEsol, and then, with r²SCAN, the best at each charge that the defect held. A relaxation stops, often at its first step in the second functional, once it is predicted to gain under 4 meV more in the first or 8 meV in the second, and that gain is counted. One that runs out of steps may have up to 50 meV left. The size correction (after Kumagai and Oba) uses a static permittivity of 7.5 to 9.1 by axis.", "The remaining notes are on the crystal's structure and ground state.", "The gap in r²SCAN is typically 20 to 30% too narrow, by our tests."], "caution": "Some of these results are doubtful; see the notes after them.", "values": {"host_band_gap_eV": 5.71, "stable_charges": null, "transition_levels": [{"charges": "+2/+1", "above_valence_band_eV": null, "below_conduction_band_eV": null}, {"charges": "+1/0", "above_valence_band_eV": null, "below_conduction_band_eV": null}, {"charges": "0/-2", "above_valence_band_eV": 3.77, "below_conduction_band_eV": 1.94}], "formation_energy_with_fermi_level_at_valence_band_top_eV": {"+2": 0.27, "+1": null, "0": 1.01, "-2": 8.55}, "formation_energy_with_fermi_level_in_mid_gap_eV": null, "growth_for_these_energies": {"favours_the_defect": "most", "chemical_potentials_from_elements_at_0_K_eV": {"O": -1.1}, "in_equilibrium_with": ["O₂ gas at 1000 K and 1 bar"]}, "opposite_growth": {"chemical_potentials_from_elements_at_0_K_eV": {"O": -1.28}, "in_equilibrium_with": ["elemental Se", "solid Sc₂O₂(SeO₃) from OQMD"], "adds_to_formation_energy_eV": 0.18}, "unpaired_electrons": {"+2": 2, "0": 0, "-2": 0}}, "structure": {"cell": {"a": 8.187, "c": 7.671}, "sites": [["Sc", "4f", "1/3", "2/3", 0.0449], ["Se", "6h", 0.3018, 0.0319, 0.25], ["O", "6h", 0.1275, 0.509, 0.25], ["O", "12i", 0.1678, 0.7489, 0.5783]], "relaxed_in": "r²SCAN", "starting_structure": "a measured one from the Crystallography Open Database"}, "ground_state": {"method": "r²SCAN", "program": "our DFT code", "energy_above_hull_meV_per_atom": 0, "magnetic_order": "none"}, "notes_on_the_results": {"notes": ["Aligned by the mean electrostatic potential, HSE06's valence-band top lies 0.63 eV below r²SCAN's, and its conduction-band bottom 0.58 eV above r²SCAN's, whose gap is 4.50 eV with the supercell's settings. Unless it is said below, a deep level stays put while those edges move, so its depth changes by that edge's shift.", "The level (+1/0) isn't given: a further electron may well be held like the one before it, but this method can't show how deeply. Whatever that state's energy, the charges +2 and 0 cross 0.37 eV above the valence-band top and 5.34 eV below the conduction-band bottom. The charge of 0 may not be stable at all, since the state at a charge of +1 may lie lower. The level (0/−2) takes more than one electron at once (negative U), and there the charge −1 lies 0.31 eV higher with its hole self-trapped (and its self-interaction taken out).", "At a charge of −2, it has 1 Se at 1.66 Å, and 2 O atoms have moved 0.6 to 0.8 Å away from it. At a charge of 0, it has 1 Se at 1.61 Å. At a charge of +2, with two unpaired electrons and 97% of the atoms' spin on two O, it has 1 O at 1.22 Å, and one Se atom has moved 2.0 Å away from it.", "From its element at 0 K, whatever else that would form, it costs 1.10 eV less.", "The following capture's numbers are only for information, and aren't settled, since one of its two states is never stable. At a charge of −1 the defect can capture an electron from the conduction-band bottom, which frees 2.24 eV. The atoms then move, by 3.9 amu^½ Å in mass-weighted distance, and give 1.36 eV to phonons, so the emission peaks at 0.88 eV. Of that relaxation, 0.36 eV is the correction for the cell's size, mostly for the ions' polarisation beyond it. The motion and its forces are only those within the cell. By the forces that set off that motion, the phonons' mean energy is 65 meV, and so the Huang–Rhys factor is 21. That makes the band 0.70 eV wide at half its height in the cold, and 0.76 eV at 300 K. The two states' parabolas cross 0.14 eV up, which is the classical barrier to capture without light. Any error in HSE06's gap passes into these energies. This capture is at the level (−1/−2), 3.47 eV above the valence-band top and 2.24 eV below the conduction-band bottom. That isn't among the levels above, since the state at a charge of −1 misses being stable by 0.31 eV where it comes nearest. In that state the hole traps itself. 28% of its orbital is on one O, with 21% on one Se and 26% in all on two more O nearby. The first O's 2 bonds to Sc, of 1.93 Å, lengthen by 0.11 Å. The O moves 0.24 Å relative to those neighbours.", "These further numbers aren't settled. A state at a charge of +1 isn't counted, since this method can't put a further, loosely held hole on the same footing as the trapped first one. If it is counted, then by r²SCAN's own states, at +2, +1, 0, −1 and −2, without the trapped one, (+2/+1) lies 0.18 eV above the valence-band top, and (+1/0) lies 0.56 eV above the valence-band top.", "There is only a bound on the energy at a charge of +1, so the levels on either side aren't settled, and nor is the energy in mid-gap.", "These numbers aren't settled, and are only for information. The charges that came out stable are +2, 0 and −2. With the Fermi level at the valence-band top, the formation energy came out at 5.73 eV or less at a charge of +1. A bound isn't a run's energy, but that of the next charge with a weakly bound carrier added. Counted from the valence-band top, the runs put the level (+2/0) at 0.37 eV. In mid-gap the formation energy came out at 1.01 eV.", "With the Fermi level at the valence-band top, the formation energy is 5.08 eV at a charge of −1. By these runs that charge is never stable.", "O₂ is taken as no richer than at 1000 K and 1 bar, and all else is at 0 K. With the Fermi level less than 1.44 eV below the conduction-band bottom its energy is below zero, so it would form until it had pushed the Fermi level back.", "Each charge's spin was chosen at a k-point that splits degenerate levels, and in PBEsol unless another came close there, so a higher one may be the true one. Only its likeliest places were calculated, so a lower one may have been missed. At a charge of +2 it has pushed one Se so far that it may have taken that atom's site, and left that atom as the interstitial. The two may then cost less apart. Only the nearest neighbours are listed, so longer bonds may be left out. HSE06 often makes so wide a gap too narrow, by a few tenths of an eV or, in the widest, by over 2 eV, so levels may lie further from one edge or both than is given, and one just inside the true gap may be missed. The edges' error also passes into the formation energies of charged states, and of those with a shallow or localised carrier."], "on_the_method": {"known_error": "This sort of defect wasn't checked systematically, but donors' levels deeper than 0.1 eV were 0.4 eV from measured ones on average, and anion vacancies' 0.6 eV; formation energies were 0.5 eV off for Schottky and Frenkel pairs, nearly all in halides, and a like calculation of neutral oxygen vacancies was 0.8 eV off."}}, "run_times": {"this_property": ["Our DFT code, r²SCAN single point (28 atoms, 3×3×3 k-mesh): 9 s on 4 vCPUs (Intel Xeon 6975P-C).", "Our DFT code, HSE06 single point with band energies (28 atoms, 3×3×3 k-mesh, bands at 1 k-point): 2.0 min on 16 vCPUs (Intel Xeon).", "Our DFT code, r²SCAN single point with band energies (28 atoms, 4×4×4 k-mesh, bands at 4 k-points): 30 s on 4 vCPUs (Intel Xeon).", "Our DFT code, r²SCAN DFPT Γ-point phonons, permittivity and Born charges with their ground state (28 atoms, 3×3×3 k-mesh, further k-points of its own for the field's response): 78 s on 16 vCPUs (AMD EPYC).", "pydefect, finite-size charge corrections, 21 runs: 2 to 4 s each on 4 vCPUs (AMD EPYC), summing to 48 s.", "Its runs, timed or not, include those on the perfect crystal, and any on an element, but not those behind its hull of competing phases."]}}